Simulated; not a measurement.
{"conductor": "RuAl (CsCl type)", "boundary": "Σ3 (112)[1-10] symmetric tilt boundary", "disorientation_deg": 60.0, "guest": "B as an interstitial", "series": ["The resistance that guests add to the Σ3 (112)[1-10] symmetric tilt boundary of RuAl (CsCl type)", "The resistance that B adds to conductors' grain boundaries"], "method": "Landauer transmission at zero bias between two semi-infinite perfect crystals, from plane-wave PAW DFT in our DFT code, in r²SCAN, PBEsol and LAK (the meta-GGA of Lebeda, Aschebrock and Kümmel), all on one structure. The junction's potential comes from a slab of 79 atoms, with about 15 Å or more of each crystal, k-points that span 38 Å or more, a Gaussian smearing of 0.1 eV and no search for lower electronic states. Each crystal's potential comes from a bulk run of its own. The plane waves fade out smoothly around 450 eV in r²SCAN, 360 eV in PBEsol and 570 eV in LAK. The conductance per area, G, is averaged over the electrons' energies at 300 K, with the atoms at rest, and is summed over 771 inequivalent k-points in r²SCAN, which the program refined. With G₁ and G₂ the perfect crystals' ballistic conductances, the specific resistance is 1/G − (1/G₁ + 1/G₂)/2, a formula that takes the arriving electrons' directions to be randomised. 1 fΩ m² is 10⁻¹⁵ Ω m². Those sizes and methods are of the cell with 4.59 guests per nm². The clean boundary has the same cutoffs, in its own repeat.", "structure_found_by": "The clean boundary is flat, ordered and at 0 K. 1,492 trials on interatomic potentials, ranked by the learned potential PET-MAD, proposed its forms, at the crystal's own composition. r²SCAN relaxed the best in a periodic bicrystal, whose boundaries are about 14 Å apart, and this is the lowest that ended soundly, or the simplest that ties with it. It was then set between two perfect crystals at r²SCAN's lattice, which were held at the offset of that bicrystal's grains, and r²SCAN relaxed the 18 Å between them again, in a slab with about 7 Å or more of each. At 1.15 guests per nm², a learned potential proposed the guest's sites, r²SCAN relaxed 6 of them, and the lowest sound one was taken. Each denser cell starts from that site in a smaller repeat, with no new search, so it needn't be the lowest form at its coverage, and whether it would form wasn't calculated. Every cell was relaxed as a bicrystal with guests at one of its two boundaries, whose grains could part and slide, and then between perfect crystals as the clean one was. The guests are an ordered array, and not a random one. The dilute guest had no moment over 0.1 μB, so no cell has spin.", "tests": "On 15 ordered grain boundaries in 11 conductors, 25 Å of each crystal in the slab changed the resistance by at most 0.5%. Relaxing a region about 10 Å thicker around each of those boundaries changed its resistance by at most 2%. As a second code, SIESTA with TBtrans repeated 200 of our smaller ordered boundaries in PBEsol, on the same structures and by the same formula. Of those, 95 had a guest, and 183 were drawn at random. It gave no result on 2 more. Our DFT code's whole resistance differed from SIESTA's by a median 1.3%, and by at most 20%. In seven null tests, in which the guest was the host's own atom in a shaken supercell, the resistance came within 1.5% of the clean boundary's, and our margin for a real change is twice that. Without the refined run, what the guests add in the main method moved by a median 0.2% of the clean boundary's resistance, and by at most 3%, in 51 cells of 19 cases. A null test at copper's coherent twin was then 3.6% off, so without that run the margin is 7% at a boundary that reflects under a tenth.", "lab_check": "We found no usable measurement of what a known amount of an impurity adds to a boundary's resistance. On elemental metals' clean boundaries this method missed its lab check, as in earlier studies, since real polycrystals resisted up to several times as much.", "the_dilute_site": {"about": "In r²SCAN, PBEsol and RPBE, on r²SCAN's structures, scaled to each method's lattice, at a fixed length and at 0 K. A negative energy favours the boundary over the guest's lowest such site in the bulk. In 20 tests, twice the area moved such an energy by about 0.04 eV on average (3 to 6% of the mean size), and by 0.2 eV at most. The lab check above isn't of these energies.", "sort": "an added atom", "distance_from_the_boundary's_plane_A": 0.0, "segregation_energy_eV": {"r²SCAN": -1.34, "PBEsol": -1.36, "RPBE": -1.28}}, "by_coverage": [{"guests_per_nm2": 1.15, "guests'_spacing_along_their_rows_and_between_those_A": [9.9, 8.8], "doubts": ["Some of these results are doubtful; see the notes after them."], "results": {"r²SCAN": {"specific_resistance_fOhm_m2": 0.685, "conductance_per_fOhm_m2": 0.7045, "perfect_crystal's_ballistic_conductance_per_fOhm_m2": 1.36, "percent_of_channels_reflected": 48.3, "program's_estimate_of_the_k_sum's_error_in_the_conductance_percent": 1.0}, "PBEsol": {"specific_resistance_fOhm_m2": 0.658, "conductance_per_fOhm_m2": 0.7195, "perfect_crystal's_ballistic_conductance_per_fOhm_m2": 1.37, "percent_of_channels_reflected": 47.3, "program's_estimate_of_the_k_sum's_error_in_the_conductance_percent": 0.8}, "LAK": {"specific_resistance_fOhm_m2": 0.72, "conductance_per_fOhm_m2": 0.6881, "perfect_crystal's_ballistic_conductance_per_fOhm_m2": 1.36, "percent_of_channels_reflected": 49.5, "program's_estimate_of_the_k_sum's_error_in_the_conductance_percent": 0.9}}, "clean_boundary's_specific_resistance_fOhm_m2": {"r²SCAN": 0.655, "PBEsol": 0.622, "LAK": 0.697}, "added_resistance_fOhm_m2": {"r²SCAN": 0.03, "PBEsol": 0.036, "LAK": 0.023}, "added_as_percent_of_the_clean": {"r²SCAN": 5, "PBEsol": 6, "LAK": 3}, "agreement": "All 3 methods with a value have it raise the resistance, by 3% to 6%.", "in_r²SCAN": {"guest's_neighbours_within_1.25_times_its_shortest_bonds_A": {"Ru": [1.97, 1.97, 2.07, 2.07], "Al": [2.07, 2.07]}, "widening_over_the_clean_boundary_A": 0.08, "grains'_slide_from_the_start_A": 0.0, "largest_change_in_a_distance_under_3.5_A_from_the_start_A": 0.02, "guest's_Bader_charge_e": -0.86}, "notes_on_the_results": {"doubts": ["In r²SCAN and PBEsol and LAK this cell or the clean one lacks the second, refined self-consistent run, so their difference is less sure."]}}, {"guests_per_nm2": 2.29, "guests'_spacing_along_their_rows_and_between_those_A": [6.7, 6.5], "doubts": ["Some of these results are doubtful; see the notes after them."], "results": {"r²SCAN": {"specific_resistance_fOhm_m2": 0.786, "conductance_per_fOhm_m2": 0.6589, "perfect_crystal's_ballistic_conductance_per_fOhm_m2": 1.37, "percent_of_channels_reflected": 51.8, "program's_estimate_of_the_k_sum's_error_in_the_conductance_percent": 0.6}, "PBEsol": {"specific_resistance_fOhm_m2": 0.771, "conductance_per_fOhm_m2": 0.6656, "perfect_crystal's_ballistic_conductance_per_fOhm_m2": 1.37, "percent_of_channels_reflected": 51.3, "program's_estimate_of_the_k_sum's_error_in_the_conductance_percent": 0.7}, "LAK": {"specific_resistance_fOhm_m2": 0.811, "conductance_per_fOhm_m2": 0.6478, "perfect_crystal's_ballistic_conductance_per_fOhm_m2": 1.36, "percent_of_channels_reflected": 52.5, "program's_estimate_of_the_k_sum's_error_in_the_conductance_percent": 0.6}}, "clean_boundary's_specific_resistance_fOhm_m2": {"r²SCAN": 0.655, "PBEsol": 0.622, "LAK": 0.697}, "added_resistance_fOhm_m2": {"r²SCAN": 0.131, "PBEsol": 0.149, "LAK": 0.114}, "added_as_percent_of_the_clean": {"r²SCAN": 20, "PBEsol": 24, "LAK": 16}, "agreement": "All 3 methods with a value have it raise the resistance, by 16% to 24%.", "in_r²SCAN": {"guest's_neighbours_within_1.25_times_its_shortest_bonds_A": {"Ru": [1.97, 1.97, 2.08, 2.08], "Al": [2.08, 2.08]}, "widening_over_the_clean_boundary_A": 0.16, "grains'_slide_from_the_start_A": 0.0, "largest_change_in_a_distance_under_3.5_A_from_the_start_A": 0.12, "guest's_Bader_charge_e": -0.86}, "notes_on_the_results": {"doubts": ["In r²SCAN and PBEsol and LAK this cell or the clean one lacks the second, refined self-consistent run, so their difference is less sure."]}}, {"guests_per_nm2": 4.59, "guests'_spacing_along_their_rows_and_between_those_A": [4.2, 5.2], "doubts": ["Some of these results are doubtful; see the notes after them."], "results": {"r²SCAN": {"specific_resistance_fOhm_m2": 1.52, "conductance_per_fOhm_m2": 0.4449, "perfect_crystal's_ballistic_conductance_per_fOhm_m2": 1.37, "percent_of_channels_reflected": 67.5, "program's_estimate_of_the_k_sum's_error_in_the_conductance_percent": 0.8}, "PBEsol": {"specific_resistance_fOhm_m2": 1.48, "conductance_per_fOhm_m2": 0.4531, "perfect_crystal's_ballistic_conductance_per_fOhm_m2": 1.37, "percent_of_channels_reflected": 66.9, "program's_estimate_of_the_k_sum's_error_in_the_conductance_percent": 0.8}, "LAK": {"specific_resistance_fOhm_m2": 1.57, "conductance_per_fOhm_m2": 0.4346, "perfect_crystal's_ballistic_conductance_per_fOhm_m2": 1.36, "percent_of_channels_reflected": 68.1, "program's_estimate_of_the_k_sum's_error_in_the_conductance_percent": 0.7}}, "clean_boundary's_specific_resistance_fOhm_m2": {"r²SCAN": 0.655, "PBEsol": 0.622, "LAK": 0.697}, "added_resistance_fOhm_m2": {"r²SCAN": 0.861, "PBEsol": 0.854, "LAK": 0.871}, "added_as_percent_of_the_clean": {"r²SCAN": 131, "PBEsol": 137, "LAK": 125}, "agreement": "All 3 methods with a value have it raise the resistance, by 125% to 137%.", "in_r²SCAN": {"guest's_neighbours_within_1.25_times_its_shortest_bonds_A": {"Ru": [1.96, 1.96, 2.13, 2.13], "Al": [2.09, 2.09]}, "widening_over_the_clean_boundary_A": 0.35, "grains'_slide_from_the_start_A": 0.01, "largest_change_in_a_distance_under_3.5_A_from_the_start_A": 0.18, "guest's_Bader_charge_e": -0.94}, "notes_on_the_results": {"doubts": ["In r²SCAN and PBEsol and LAK this cell or the clean one lacks the second, refined self-consistent run, so their difference is less sure."]}}], "the_boundary": {"about": "In r²SCAN, for the clean boundary in the periodic bicrystal. A bond joins unlike atoms within 3.23 Å. An atom is disturbed if its neighbours lie, as a root mean square, over a tenth of the shortest bond from their places in either grain.", "lattice_constants_A": [2.983, 2.983, 2.983], "energy_J_m2": 0.633, "excess_volume_A3_per_A2": 0.14, "repeat's_area_A2": 21.8, "the_boundary's_plane_is": "a mirror", "disturbed_atoms_per_nm2": 27.5, "net_bonds_missing_per_nm2": 9.2, "shortest_distances_A": {"bicrystal": {"Al–Al": 2.72, "Al–Ru": 2.53, "Ru–Ru": 2.51}, "bulk": {"Al–Al": 2.98, "Al–Ru": 2.58, "Ru–Ru": 2.98}}}, "structure_at_4.59_guests_per_nm2": {"guest's_place_among_the_atoms_between_counted_from_0": 16, "repeat_in_the_plane_A": [[4.2186, 0.0, 0.0], [0.0, 5.1668, 0.0]], "lower_crystal": {"fills_the_heights_below_A": 4.331, "vectors_A": [[4.2186, 0.0, 0.0], [0.0, 5.1668, 0.0], [-2.1093, 1.7223, 1.2178]], "atoms_A": [["Ru", 3.164, 1.725, 6.157], ["Al", 3.164, 2.586, 8.593]]}, "atoms_between_A": [["Al", 1.055, 2.577, 4.933], ["Ru", 1.055, -0.003, 4.937], ["Al", 3.164, 4.312, 6.161], ["Ru", 3.164, 1.727, 6.166], ["Al", 1.055, 0.843, 7.366], ["Ru", 1.055, 3.424, 7.365], ["Ru", 3.164, 0.003, 8.594], ["Al", 3.164, 2.598, 8.63], ["Al", 1.055, 4.297, 9.768], ["Ru", 1.055, 1.711, 9.79], ["Al", 3.164, 0.917, 11.021], ["Ru", 3.164, 3.508, 11.111], ["Al", 1.055, 2.676, 12.105], ["Ru", 1.055, 0.022, 12.246], ["Al", 3.164, 4.196, 13.706], ["Ru", 3.164, 1.605, 13.706], ["B", 1.055, 1.327, 13.706], ["Ru", 1.055, 0.022, 15.167], ["Al", 1.055, 2.676, 15.307], ["Ru", 3.164, 3.508, 16.301], ["Al", 3.164, 0.917, 16.391], ["Ru", 1.055, 1.711, 17.622], ["Al", 1.055, 4.297, 17.644], ["Al", 3.164, 2.599, 18.782], ["Ru", 3.164, 0.003, 18.819], ["Ru", 1.055, 3.424, 20.047], ["Al", 1.055, 0.843, 20.047], ["Al", 3.164, 4.312, 21.251], ["Ru", 3.164, 1.727, 21.246], ["Al", 1.055, 2.577, 22.479], ["Ru", 1.055, -0.003, 22.476]], "upper_crystal": {"fills_the_heights_above_A": 23.081, "vectors_A": [[-4.2186, 0.0, 0.0], [0.0, -5.1668, 0.0], [2.1093, -1.7223, 1.2178]], "atoms_A": [["Ru", 3.164, 1.725, 21.255], ["Al", 3.164, 0.864, 23.69]]}}, "run_times": ["r²SCAN relaxation between two leads, in our DFT code (54 atoms): 11 s on one H200.", "r²SCAN relaxation of a bicrystal and its third vector, in our DFT code, 2 runs (89 to 177 atoms): 153 to 156 s each on 32 vCPUs (Intel Xeon).", "r²SCAN relaxation of a bicrystal and its third vector, in our DFT code, 2 runs (88 to 176 atoms): 8 to 10 s each on one H200.", "r²SCAN relaxation between two leads, in our DFT code, 2 runs (109 to 217 atoms): 13 to 17 s each on one H100.", "r²SCAN transmission in our DFT code, 3 runs (79 to 313 atoms): 55 to 204 s each on one H100.", "PBEsol transmission in our DFT code, 3 runs (79 to 313 atoms): 58 to 263 s each on one H100.", "LAK transmission in our DFT code, 3 runs (79 to 313 atoms): 69 to 302 s each on one H100.", "r²SCAN transmission in our DFT code (78 atoms): 172 s on 32 vCPUs (AMD EPYC).", "PBEsol transmission in our DFT code (78 atoms): 388 s on 32 vCPUs (Intel Xeon).", "LAK transmission in our DFT code (78 atoms): 343 s on 32 vCPUs (Intel Xeon).", "r²SCAN relaxation of a bicrystal and its third vector, in our DFT code, 2 runs (44 to 45 atoms): 29 to 48 s each on 16 vCPUs (AMD EPYC).", "r²SCAN relaxation between two leads, in our DFT code (55 atoms): 47 s on 32 vCPUs (AMD EPYC)."]}